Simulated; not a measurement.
{"formula": "TaNi12Ga3", "space_group": "P4/mmm", "property": "Bader charges", "method": {"name": "r²SCAN, with Bader's analysis of the density", "program": "our DFT code", "known_error": "In our tests on over 100 crystals, our DFT code's and VASP's mean charges of an element differed by 0.01 e in the median, and by about 0.3 e at most, in perchlorates, where our DFT code's match a calculation with all the electrons."}, "notes": ["Sites are numbered by element in the order of the structure's list, and are given only where an element's atoms differ by 0.05 e or more.", "A Bader charge is not an oxidation state: in a salt it's usually smaller, and in an alloy it also counts how the atoms share the space.", "Our own script averages the atoms' charges, and gives any maximum of the density on a bond between two like atoms of a non-metal or metalloid to those atoms.", "Electrons between the atoms, as in an electride, count as an atom's unless the density has a maximum there.", "The values leave out spin–orbit coupling."], "caution": "The crystal's structure or ground state is in some doubt; see the notes after the results.", "values": {"mean_charges_e": {"Ta": 1.36, "Ni": -0.23, "Ga": 0.45}, "charges_of_unlike_sites_e": {"Ni1": -0.44, "Ni2": -0.13, "Ni3": -0.16, "Ni4": -0.3, "Ni5": -0.16}, "mean_basin_volumes_Å3": {"Ta": 12.1, "Ni": 11.3, "Ga": 11.1}}, "structure": {"cell": {"a": 3.574, "c": 14.145}, "sites": [["Ta", "1a", 0, 0, 0], ["Ni", "1c", 0.5, 0.5, 0], ["Ni", "1d", 0.5, 0.5, 0.5], ["Ni", "2h", 0.5, 0.5, 0.2528], ["Ni", "4i", 0, 0.5, 0.1284], ["Ni", "4i", 0, 0.5, 0.3768], ["Ga", "1b", 0, 0, 0.5], ["Ga", "2g", 0, 0, 0.255]], "relaxed_in": "r²SCAN", "starting_structure": "a calculated one from the Alexandria database"}, "ground_state": {"method": "r²SCAN", "program": "our DFT code", "energy_above_hull_meV_per_atom": 1, "magnetic_order": "ferromagnetic", "kind_of_order_is_decided_in_this_method": false}, "notes_on_the_results": {"notes": ["The remaining notes are on the crystal's structure and ground state.", "The magnetic order is undecided, since the lowest states are too close to rank with confidence. DFT often gives a metal weak moments that the real one lacks, so this one's may not be real."]}, "run_times": {"this_property": ["Our DFT code, r²SCAN single point with Bader charges (16 atoms, 1,352 k-points, spin-polarised): 78 s on 16 vCPUs (AMD EPYC)."]}}